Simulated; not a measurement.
{"formula": "BiP3O9", "space_group": "P2_1/c", "property": "Seebeck coefficient against doping and temperature", "of": {"carriers": "electrons"}, "method": {"name": "Boltzmann equation at a constant relaxation time, on r²SCAN's bands with spin–orbit coupling", "program": "The DFT code and BoltzTraP2 26.3.1", "known_error": "In our only tests with gaps over 1 eV in r²SCAN, on three oxides and TiCoSb, whose gaps reach 2.2 eV, it fell short of all 14 measured coefficients, typically by a third. Our checks add no k-points between the lines that a note describes, so a value can occasionally be off by several times what they show, above all where many bands cross near an edge, as in a supercell."}, "notes": ["Each mass is that of one parabolic band with as many electrons and the same conductivity or Seebeck coefficient.", "The values without an axis are for grains of all orientations side by side. In so low a symmetry the axes are the conductivity's principal ones, which are found anew at each doping and temperature.", "While one sign of carrier conducts, the coefficient depends on how the relaxation time changes with energy, and not on its length. The second set of values has scattering in proportion to the density of states, which in doped crystals missed measurements by more, nearly always falling short, and sometimes had the wrong sign.", "The highest power factor is sought among the dopings of 10¹⁷ to 10²¹ per cm³ that give the coefficient the carriers' own sign, and leave the Fermi level within 0.5 eV of the gap.", "Doping only moves the Fermi level in the static crystal's bands, which is crude at 10²¹ per cm³. Phonon drag and polarons are left out, and whether the crystal can be so doped or so heated isn't calculated.", "The remaining notes are on the crystal's structure and ground state.", "With spin–orbit coupling a gap in r²SCAN is usually too narrow, so it needn't be nearer the real one than the gap without."], "caution": "The crystal's structure or ground state is in some doubt; see the notes after the results.", "values": {"net_doping_per_cm3": [1e+18, 1e+19, 1e+20, 1e+21], "seebeck_coefficient_microvolt_per_K": {"300 K": [-681, -483, -286, -104], "600 K": [-748, -549, -351, -156], "900 K": [-775, -577, -378, -178]}, "seebeck_coefficient_with_scattering_by_density_of_states_microvolt_per_K": {"300 K": [-655, -457, -262, -92], "600 K": [-730, -531, -334, -142], "900 K": [-762, -564, -366, -168]}, "seebeck_coefficient_by_axis_microvolt_per_K": {"best conducting": {"300 K": [-703, -504, -307, -116], "600 K": [-761, -562, -364, -164], "900 K": [-783, -584, -385, -183]}, "second": {"300 K": [-641, -442, -246, -66], "600 K": [-710, -512, -314, -126], "900 K": [-752, -553, -356, -163]}, "third": {"300 K": [-643, -445, -247, -65], "600 K": [-710, -511, -314, -125], "900 K": [-746, -548, -350, -154]}}, "conductivity_over_relaxation_time_1e18_per_ohm_m_s": {"300 K": [0.008, 0.08, 0.79, 7.1], "600 K": [0.007, 0.07, 0.7, 6.6], "900 K": [0.0063, 0.063, 0.62, 5.9]}, "conductivity_over_relaxation_time_by_axis_1e18_per_ohm_m_s": {"best conducting": {"300 K": [0.015, 0.15, 1.6, 16], "600 K": [0.016, 0.16, 1.6, 16], "900 K": [0.015, 0.15, 1.5, 14]}, "second": {"300 K": [0.0046, 0.045, 0.43, 2.7], "600 K": [0.0029, 0.029, 0.28, 2.2], "900 K": [0.0022, 0.022, 0.22, 1.9]}, "third": {"300 K": [0.0039, 0.039, 0.37, 2.3], "600 K": [0.0025, 0.025, 0.24, 1.9], "900 K": [0.0019, 0.019, 0.19, 1.6]}}, "fermi_level_above_the_conduction_band_bottom_eV": {"300 K": [-0.15, -0.09, -0.02, 0.07], "600 K": [-0.34, -0.22, -0.1, 0.04], "900 K": [-0.55, -0.37, -0.19, 0.01]}, "conductivity_mass_in_electron_masses": {"300 K": [3.5, 3.5, 3.6, 3.9], "600 K": [4.0, 4.0, 4.0, 4.3], "900 K": [4.5, 4.5, 4.5, 4.8]}, "seebeck_mass_in_electron_masses": {"300 K": [4.3, 4.3, 4.2, 3.8], "600 K": [3.6, 3.6, 3.5, 3.2], "900 K": [3.0, 3.0, 2.9, 2.6]}, "highest_power_factor_over_relaxation_time_1e10_W_per_m_K2_s": {"300 K": 9.0, "600 K": 16, "900 K": 19}, "doping_at_that_power_factor_per_cm3": {"300 K": 4e+20, "600 K": 8e+20, "900 K": 9e+20}, "seebeck_coefficient_at_that_power_factor_microvolt_per_K": {"300 K": -164, "600 K": -175, "900 K": -188}, "gap_of_these_bands_eV": 4.25}, "structure": {"cell": {"a": 7.19, "b": 6.946, "c": 13.769, "beta": 93.43}, "sites": [["Bi", "4e", 0.242, 0.1366, 0.0677], ["P", "4e", 0.234, 0.6859, 0.3637], ["P", "4e", 0.2939, 0.1023, 0.3235], ["P", "4e", 0.2943, 0.6079, 0.1588], ["O", "4e", 0.0869, 0.6113, 0.4273], ["O", "4e", 0.189, 0.5946, 0.8428], ["O", "4e", 0.1978, 0.5866, 0.2602], ["O", "4e", 0.207, 0.0343, 0.5886], ["O", "4e", 0.2162, 0.1786, 0.228], ["O", "4e", 0.2838, 0.2312, 0.4083], ["O", "4e", 0.2981, 0.6863, 0.6307], ["O", "4e", 0.4299, 0.6596, 0.4032], ["O", "4e", 0.4991, 0.5302, 0.1898]], "relaxed_in": "r²SCAN", "starting_structure": "a measured one from the Crystallography Open Database"}, "ground_state": {"method": "r²SCAN", "program": "dft", "energy_above_hull_meV_per_atom": 0, "magnetic_order": "none"}, "notes_on_the_results": {"notes": ["The bands have a gap of 4.25 eV, against a gap of 5.34 eV without spin–orbit coupling.", "The sums count the calculated bands' states within 1.2 eV of the band edges, with BoltzTraP2's limit on the Fermi function's argument (fd._FD_XMAX) set to 60. For the second set, our script finds the mean squared velocity at each energy in bins of 0.005 meV, on up to eight randomly shifted k-meshes.", "BoltzTraP2 interpolated the bands from 433 k-points that symmetry leaves distinct, and misses further points near the edges by about 1 meV. The crystal's lattice planes lie up to 13.7 Å apart, so each k-point near a band edge was put on a line of 16 across the zone, at right angles to those planes. As a check, the sums were repeated with lines of half as many, and with a Fourier series that is smoother from one line to the next, each time with other random shifts. That changes the given tables of Seebeck coefficients and conductivities by 2% or less, with a coefficient's size taken as at least 86 μV/K and at most 500.", "The remaining notes are on the crystal's structure and ground state.", "The ground state's band edges weren't searched for again with spin–orbit coupling, so its gap with that may be too wide.", "Without spin–orbit coupling, a wide gap in r²SCAN of an oxide of Bi is typically within about 10% of the measured edge of absorption."]}, "run_times": {"this_property": ["r²SCAN+SOC single point with band energies, 3 runs (52 atoms, 18 k-points): from 56 s (bands at 5 k-points) to 2.3 min (bands at 26 k-points) on 16 vCPUs, summing to 5.3 min.", "r²SCAN+SOC single point with band energies, 3 runs (52 atoms, 18 k-points): from 5.6 min to 37 min (both of those: bands at 116 k-points) on 16 vCPUs (Intel Xeon), summing to 55 min.", "BoltzTraP2, band interpolation and Boltzmann transport, 3 runs (52 atoms, 25 bands): from 17 s (221 irreducible k-points) to 25 s (433 irreducible k-points) on 4 vCPUs (Intel Xeon), summing to 65 s.", "Together these used 16 vCPU-hours."]}}